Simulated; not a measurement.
{"formula": "TiPdPt14", "space_group": "P4/mmm", "property": "relaxed structure and formation energy", "method": {"name": "r²SCAN", "program": "dft", "known_error": "On alloys and other crystals with few anions or none in our tests, it missed measured formation enthalpies by 0.05 eV per atom and volumes by 1.5% on average. Its competing phases and elements may have used any of our builds. Put on one zero, their energies agreed within 0.13 meV per atom in nine of ten, but about one magnetic run in fifty ended in another state."}, "notes": ["A learned potential took the relaxation's first steps, and DFT finished it. No distortion of lower symmetry was looked for, except any that an order of spins or orbitals brings, so the crystal may be unstable against one.", "The values with spin–orbit coupling rest on a further run, with no atom moved. All the others leave it out.", "The hull is built from a list of measured and predicted phases of these elements, in the same method. Most of those were relaxed by a learned potential and then loosely by DFT, which in a few left the potential's cell as it was.", "In our tests the cohesive energies of 22 transition metals missed by 0.4 eV per atom on average, and a compound carries its elements' errors in proportion.", "The states at the Fermi level are averaged over about 0.1 eV.", "A label such as Pt1 counts that element's sites, in the structure's order.", "The formation energy is relative to ω-Ti (lower in r²SCAN than its usual form), fcc Pd (ferromagnetic in r²SCAN, unlike the real metal; the moments lower that metal by about 10 meV per Pd atom) and fcc Pt.", "Our list of phases has no other structure of this formula, so none was compared."], "caution": "Some of these results are doubtful; see the notes after them.", "values": {"formation_energy_eV_per_atom": -0.255, "energy_above_hull_meV_per_atom": 27, "cohesive_energy_eV_per_atom": 5.77, "band_gap_eV": 0.0, "states_at_fermi_level_per_eV_per_atom": 1.3, "unenhanced_sommerfeld_coefficient_mJ_per_K2_per_mol_of_atoms": 3.06, "density_g_per_cm3": 19.7, "volume_Å3_per_atom": 15.2, "magnetic_order": "none", "formation_energy_with_spin_orbit_eV_per_atom": -0.247, "band_gap_with_spin_orbit_eV": 0.0, "states_at_fermi_level_with_spin_orbit_per_eV_per_atom": 1.13, "dimensions_of_bonding": 3, "is_polar": false, "nearest_neighbours_Å": {"Ti–Pt": 2.73, "Pt–Pt": 2.75, "Pd–Pt": 2.77}, "neighbours": {"Ti": "12 Pt (8 at 2.73 and 4 at 2.78 Å) [cuboctahedron]", "Pd": "12 Pt (8 at 2.77 and 4 at 2.78 Å) [cuboctahedron]", "Pt1, Pt2 and Pt3": "12 Pt at 2.78 to 2.83 Å [cuboctahedron]", "Pt4": "8 Pt at 2.75 Å, 2 Ti at 2.78 Å and 2 Pd at 2.78 Å [cuboctahedron]", "Pt5": "1 Ti at 2.73 Å, 10 Pt at 2.75 to 2.83 Å and 1 Pd at 2.77 Å [cuboctahedron]"}, "shortest_distances_of_other_pairs_Å": {"Ti–Pd": 3.93}, "lowest_mixture_of_other_formulas": [{"formula": "TiPt8", "space_group": "I4/mmm", "share_of_atoms": 0.562, "formation_energy_eV_per_atom": -0.487, "structure_is_from": "the Materials Project"}, {"formula": "PdPt3", "space_group": "Cmmm", "share_of_atoms": 0.25, "formation_energy_eV_per_atom": -0.03, "structure_is_from": "Alexandria"}, {"formula": "Pt", "share_of_atoms": 0.188}], "energy_above_that_mixture_meV_per_atom": 27}, "structure": {"cell": {"a": 5.561, "c": 7.866}, "sites": [["Ti", "1a", 0, 0, 0], ["Pd", "1c", 0.5, 0.5, 0], ["Pt", "1b", 0, 0, 0.5], ["Pt", "1d", 0.5, 0.5, 0.5], ["Pt", "2e", 0, 0.5, 0.5], ["Pt", "2f", 0, 0.5, 0], ["Pt", "8r", 0.2472, 0.2472, 0.2444]], "relaxed_in": "r²SCAN", "before_relaxation": {"source": "a calculated one from the Alexandria database", "space_group": "P4/mmm", "cell": {"a": 5.64, "c": 7.819}, "sites": [["Ti", "1a", 0, 0, 0], ["Pd", "1c", 0.5, 0.5, 0], ["Pt", "1b", 0, 0, 0.5], ["Pt", "1d", 0.5, 0.5, 0.5], ["Pt", "2e", 0, 0.5, 0.5], ["Pt", "2f", 0, 0.5, 0], ["Pt", "8r", 0.2469, 0.2469, 0.2448]]}}, "notes_on_the_results": {"notes": ["No lower state came from starting with parallel or opposed spins. The first, coarse run had moments, which died in the relaxation.", "Spin–orbit coupling's change in the states at the Fermi level is so large that it may come from a sharp peak in the density of states, and is then unreliable."]}, "run_times": {"relaxation_and_ground_state": ["The learned potential PET-MAD, first guess at the structure, which DFT may not use (16 atoms): 11 s on 4 vCPUs (AMD EPYC).", "r²SCAN single point, 17 runs (16 atoms): from 13 s (150 k-points, light settings) to 38 s (150 k-points, spin-polarised, light settings) on 4 vCPUs (AMD EPYC), summing to 7.8 min.", "r²SCAN single point, 3 runs (16 atoms): from 24 s to 39 s (both of those: 150 k-points, spin-polarised, light settings) on 16 vCPUs (Intel Xeon), summing to 90 s.", "r²SCAN relaxation, 2 runs (16 atoms, 150 k-points, spin-polarised, 5 steps): 26 to 32 s each on 16 vCPUs (Intel Xeon).", "r²SCAN single point with band energies (16 atoms, 245 k-points, bands at 100 k-points): 20 s on 16 vCPUs (Intel Xeon).", "r²SCAN single point with density of states (16 atoms, 72 k-points, 576-point k-mesh for the density of states): 10 s on 16 vCPUs (Intel Xeon).", "r²SCAN+SOC single point with density of states (16 atoms, 72 k-points, 576-point k-mesh for the density of states): 35 s on 16 vCPUs (Intel Xeon).", "Together these used 89 vCPU-minutes."]}}